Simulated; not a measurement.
{"material": "amorphous SiO₂/largely crystalline HfO₂ with an oxide layer of 50% Ba and 50% Li", "family": "dipole layers between amorphous silica and largely crystalline hafnia", "design": {"dopant": "Li", "codopant": "Ba", "share": 50}, "added_cations_1e14_per_cm2": {"Ba": 3.63, "Li": 3.63}, "method": "Learned potentials made this structure. NEP89 quenched the two films, and PET-MAD relaxed them, and then, with every mass set to 25 u, melted the middle of the stack at 5000 K, held it at 3200 K for 4.5 ps, cooled it to 1400 K in 9 ps and then to 100 K, and relaxed it. r²SCAN at 500 eV (PAW, Γ point, dipole correction) then relaxed it for up to 12 steps, towards 0.12 eV/Å. Atoms tagged 0 stayed where the potentials put them, and those tagged 2 moved as one body. The undoped stacks' and crystalline oxides' values were calculated beforehand in the DFT code, with the same PAW files. A threshold shift is the vacuum step of a blank, which is the same stack with a layer of HfO₂, less this stack's.", "check_against_measurements": "This method missed its check: for six elements, differences between mean shifts were 0.32 V off, where 0.25 was allowed and predicting no change gives 0.44. That supports a large change's direction, and not its size. The other quantities are unchecked. No measured shift was compared for Ba. No measured shift was compared for Li.", "limits": "There is no silicon channel, gate metal or fixed charge, and the layer was put at the interface by hand. The potentials have no explicit long-range electrostatics. PET-MAD's energies favour large dipoles more than r²SCAN's do, so it probably exaggerates differences between layers. The slab's free faces can set its gap. The melt's height is fixed by an assumed volume for each oxide, which the added thickness mostly repeats.", "note": "This is one small glass. Its step scatters from glass to glass by 0.6 to 1.2 V, depending on the layer, so only the mean of many is a prediction. A state's shares are as the DFT code divides it among the atoms, and another division would give other shares.", "zero_of_the_shifts": "The blank only adds HfO₂ to HfO₂, which should shift nothing, yet its vacuum step lies 0.26 ± 0.05 V from that of the stack with no layer, for an unknown cause. So the zero of these shifts is unsure by about that much, and those from the blank were mostly more negative than the measured ones.", "threshold_shift_of_all_cells_V": {"mean": -1.158, "standard_error": 0.077, "cells": 126, "mean_from_the_stack_with_no_layer": -0.893}, "r2SCAN": {"vacuum_step_hafnia_less_silica_eV": -0.354, "slab_gap_eV": 4.241, "highest_filled_state_shares": {"O": 0.92, "Si": 0.02, "Hf": 0.03, "Ba": 0.02, "Li": 0.01}, "lowest_empty_state_shares": {"O": 0.39, "Si": 0.0, "Hf": 0.61, "Ba": 0.0, "Li": 0.0}, "threshold_shift_V": -1.541, "largest_force_left_eV_per_angstrom": 0.105, "dopants": {"Ba": {"effective_coordination_number": 5.45, "oxygen_bond_angstrom": 2.716, "share_of_its_oxygens_on_Si": 0.8, "share_of_its_oxygens_on_Hf": 0.4}, "Li": {"effective_coordination_number": 2.84, "oxygen_bond_angstrom": 1.953, "share_of_its_oxygens_on_Si": 0.82, "share_of_its_oxygens_on_Hf": 0.18}}, "Si_O_Si_bridges": 39, "oxygens_on_one_Si": 18, "O_O_bonds": 0}, "structure_from_the_learned_potentials": {"cell_angstrom": [10.5, 10.5, 29.0], "elements": "O O O O Si Si O Si Si Si Si O O Si O O O O Si O O O Si O O O Si Si O Si Si Si Si O O O O Si O O O Si O Si O O O O Si O O O O O O Si Si O Si O O O O O Si O O O O Si O O Hf O O O O O O O O O O O O O O Hf O Hf O Hf O O Hf O O O O O Hf Hf O Hf O O O O O Hf O Hf Hf Hf O Hf O Hf O Hf O O O O O O Hf Hf Hf O Hf O O O Hf Hf Hf O O O O Hf Hf O Ba Ba Ba O O Li O Li Ba O O Li Li O", "tags": "11100110101111110100100100100100010101110111101110000011010011101010010111211112112221122211221212112121222222211222121212121112221211212112111211111111111111", "positions_angstrom": [[1.469, 3.263, 10.723], [7.84, 4.453, 13.038], [2.114, 2.255, 13.106], [1.158, 9.436, 7.457], [10.282, 9.322, 8.264], [5.402, 6.466, 15.75], [2.417, 0.317, 10.412], [3.871, 9.848, 6.772], [0.961, 2.4, 12.045], [7.702, 5.45, 6.723], [3.823, 0.194, 9.652], [4.45, 7.32, 11.01], [1.346, 5.961, 11.157], [9.227, 8.069, 16.752], [9.646, 7.316, 11.74], [6.616, 5.846, 11.032], [6.388, 6.367, 6.524], [1.753, 8.922, 15.61], [8.786, 3.986, 9.116], [4.925, 8.612, 6.602], [10.208, 4.716, 9.396], [4.45, 1.598, 9.093], [5.206, 7.167, 7.285], [5.172, 8.095, 15.386], [5.641, 7.363, 8.85], [8.546, 9.056, 5.684], [5.284, 8.654, 11.48], [4.771, 2.083, 7.58], [7.656, 3.997, 5.989], [1.191, 4.737, 10.079], [1.164, 9.407, 5.846], [3.706, 4.853, 8.18], [9.131, 0.048, 6.087], [4.741, 4.975, 9.431], [3.899, 6.18, 7.244], [8.292, 3.334, 10.519], [9.299, 10.493, 7.716], [8.517, 3.276, 12.238], [6.965, 6.22, 16.118], [1.607, 6.299, 16.005], [9.624, 7.906, 7.803], [1.079, 10.1, 10.951], [6.876, 8.533, 11.338], [4.86, 1.042, 16.275], [4.946, 10.019, 10.578], [0.422, 7.996, 5.438], [0.334, 0.852, 11.688], [4.778, 6.288, 17.277], [5.415, 6.313, 10.12], [3.931, 3.467, 7.348], [6.352, 2.299, 7.448], [4.395, 0.877, 6.537], [0.125, 0.099, 5.38], [2.744, 9.601, 5.587], [1.159, 7.013, 13.576], [1.054, 7.56, 15.129], [9.46, 7.758, 6.167], [4.74, 0.145, 14.915], [7.792, 2.586, 6.794], [8.871, 6.288, 5.947], [7.978, 1.812, 12.638], [7.103, 9.568, 14.135], [4.763, 8.966, 12.97], [8.246, 1.367, 5.804], [5.554, 9.35, 14.342], [8.867, 2.793, 8.005], [1.416, 8.715, 11.688], [2.251, 5.004, 8.879], [7.91, 5.144, 8.329], [0.708, 7.234, 12.003], [3.472, 9.816, 8.36], [10.456, 9.636, 9.819], [1.521, 2.444, 17.531], [2.756, 7.814, 18.019], [1.459, 9.479, 23.617], [2.872, 4.178, 17.899], [8.188, 9.276, 16.629], [8.325, 6.004, 19.992], [5.726, 3.91, 18.271], [6.702, 5.981, 23.62], [3.36, 9.417, 19.918], [3.469, 2.521, 20.0], [1.774, 7.729, 21.8], [9.517, 9.484, 23.568], [9.513, 5.988, 23.575], [2.634, 0.807, 18.254], [3.622, 2.058, 16.203], [5.554, 0.731, 23.189], [4.304, 4.238, 21.607], [8.146, 5.985, 22.098], [6.155, 1.059, 19.283], [4.329, 7.563, 19.359], [4.304, 0.732, 21.602], [7.029, 4.233, 21.804], [6.865, 5.883, 18.196], [7.028, 0.733, 21.804], [5.53, 5.936, 19.777], [4.26, 5.991, 23.565], [0.378, 6.118, 19.513], [0.931, 2.344, 15.739], [5.558, 4.233, 23.192], [4.194, 0.725, 19.475], [7.028, 7.733, 21.807], [4.211, 4.342, 19.452], [1.777, 0.731, 21.8], [9.556, 0.733, 21.614], [9.516, 2.483, 23.569], [6.702, 9.483, 23.62], [1.774, 4.235, 21.794], [2.892, 9.481, 22.084], [4.261, 9.484, 23.557], [9.775, 0.784, 19.424], [1.623, 9.554, 18.219], [0.311, 0.731, 23.195], [9.555, 4.235, 21.615], [5.553, 7.732, 23.193], [0.379, 2.494, 19.42], [0.312, 4.232, 23.196], [8.565, 7.066, 17.84], [0.309, 7.73, 23.198], [0.452, 9.486, 19.83], [1.458, 5.978, 23.618], [8.307, 9.495, 19.764], [1.458, 2.485, 23.611], [0.065, 8.24, 17.686], [6.38, 1.651, 16.484], [7.173, 2.548, 18.253], [2.894, 5.983, 22.087], [8.144, 9.483, 22.096], [4.261, 2.484, 23.556], [9.727, 4.272, 19.396], [6.702, 2.482, 23.616], [4.887, 10.368, 17.496], [4.945, 5.591, 14.489], [8.146, 2.482, 22.095], [9.628, 7.698, 19.559], [2.893, 2.484, 22.082], [6.113, 8.197, 18.671], [8.38, 2.55, 19.972], [9.556, 7.73, 21.614], [2.994, 5.972, 19.858], [1.749, 5.85, 17.994], [6.954, 9.923, 18.148], [4.303, 7.731, 21.604], [7.823, 0.323, 10.751], [8.805, 0.992, 15.065], [2.683, 4.258, 14.622], [8.408, 0.975, 17.923], [0.402, 4.341, 17.728], [8.06, 7.07, 10.668], [0.327, 0.528, 17.677], [2.28, 1.266, 14.775], [7.898, 6.986, 13.568], [8.229, 4.268, 17.996], [10.15, 3.252, 12.522], [6.064, 4.881, 12.709], [3.482, 8.418, 16.241], [9.861, 7.648, 15.314]]}, "structure_after_r2SCAN": {"cell_angstrom": [10.5, 10.5, 29.0], "elements": "O O O O Si Si O Si Si Si Si O O Si O O O O Si O O O Si O O O Si Si O Si Si Si Si O O O O Si O O O Si O Si O O O O Si O O O O O O Si Si O Si O O O O O Si O O O O Si O O Hf O O O O O O O O O O O O O O Hf O Hf O Hf O O Hf O O O O O Hf Hf O Hf O O O O O Hf O Hf Hf Hf O Hf O Hf O Hf O O O O O O Hf Hf Hf O Hf O O O Hf Hf Hf O O O O Hf Hf O Ba Ba Ba O O Li O Li Ba O O Li Li O", "tags": "11100110101111110100100100100100010101110111101110000011010011101010010111211112112221122211221212112121222222211222121212121112221211212112111211111111111111", "positions_angstrom": [[1.47, 3.319, 10.742], [7.743, 4.435, 13.026], [2.038, 2.313, 13.128], [1.158, 9.436, 7.457], [10.282, 9.322, 8.264], [5.273, 6.582, 15.699], [2.393, 0.358, 10.387], [3.871, 9.848, 6.772], [0.912, 2.459, 12.042], [7.702, 5.45, 6.723], [3.804, 0.208, 9.645], [4.401, 7.317, 10.982], [1.282, 6.03, 11.114], [9.058, 8.171, 16.695], [9.575, 7.401, 11.668], [6.586, 5.856, 11.038], [6.388, 6.367, 6.524], [1.623, 9.014, 15.519], [8.786, 3.986, 9.116], [4.925, 8.612, 6.602], [10.21, 4.706, 9.372], [4.45, 1.598, 9.093], [5.206, 7.167, 7.285], [5.082, 8.216, 15.36], [5.641, 7.363, 8.85], [8.546, 9.056, 5.684], [5.224, 8.655, 11.462], [4.771, 2.083, 7.58], [7.656, 3.997, 5.989], [1.178, 4.772, 10.071], [1.164, 9.407, 5.846], [3.706, 4.853, 8.18], [9.131, 0.048, 6.087], [4.748, 4.978, 9.416], [3.899, 6.18, 7.244], [8.259, 3.352, 10.507], [9.299, 10.493, 7.716], [8.462, 3.289, 12.221], [6.828, 6.315, 16.089], [1.425, 6.39, 15.965], [9.624, 7.906, 7.803], [1.056, 10.153, 10.94], [6.813, 8.522, 11.317], [4.722, 1.143, 16.173], [4.912, 10.02, 10.567], [0.422, 7.996, 5.438], [0.305, 0.912, 11.655], [4.6, 6.404, 17.199], [5.393, 6.318, 10.118], [3.931, 3.467, 7.348], [6.352, 2.299, 7.448], [4.395, 0.877, 6.537], [0.125, 0.099, 5.38], [2.744, 9.601, 5.587], [1.022, 7.065, 13.541], [0.91, 7.652, 15.075], [9.46, 7.758, 6.167], [4.704, 0.251, 14.807], [7.792, 2.586, 6.794], [8.871, 6.288, 5.947], [7.968, 1.811, 12.616], [7.042, 9.608, 14.04], [4.686, 8.984, 12.936], [8.246, 1.367, 5.804], [5.491, 9.426, 14.281], [8.867, 2.793, 8.005], [1.377, 8.767, 11.682], [2.251, 5.004, 8.879], [7.91, 5.144, 8.329], [0.63, 7.298, 11.959], [3.472, 9.816, 8.36], [10.45, 9.665, 9.809], [1.322, 2.551, 17.483], [2.574, 7.925, 17.959], [1.265, 9.596, 23.551], [2.702, 4.289, 17.806], [8.003, 9.364, 16.575], [8.13, 6.121, 19.924], [5.555, 4.02, 18.232], [6.508, 6.098, 23.554], [3.181, 9.538, 19.849], [3.282, 2.634, 19.932], [1.58, 7.846, 21.734], [9.323, 9.601, 23.501], [9.319, 6.105, 23.508], [2.454, 0.926, 18.191], [3.462, 2.127, 16.091], [5.36, 0.848, 23.122], [4.11, 4.355, 21.541], [7.952, 6.101, 22.032], [5.973, 1.16, 19.199], [4.148, 7.68, 19.304], [4.11, 0.848, 21.536], [6.836, 4.35, 21.738], [6.698, 5.979, 18.151], [6.835, 0.849, 21.738], [5.334, 6.05, 19.714], [4.066, 6.108, 23.499], [0.188, 6.239, 19.454], [0.744, 2.439, 15.692], [5.364, 4.35, 23.126], [4.013, 0.845, 19.403], [6.834, 7.85, 21.74], [4.025, 4.451, 19.379], [1.583, 0.848, 21.734], [9.362, 0.849, 21.548], [9.322, 2.599, 23.503], [6.509, 9.6, 23.554], [1.58, 4.352, 21.728], [2.698, 9.597, 22.018], [4.067, 9.6, 23.491], [9.588, 0.889, 19.363], [1.456, 9.669, 18.181], [0.117, 0.848, 23.129], [9.361, 4.352, 21.549], [5.36, 7.849, 23.126], [0.183, 2.6, 19.364], [0.118, 4.348, 23.13], [8.415, 7.154, 17.779], [0.115, 7.846, 23.132], [0.277, 9.608, 19.786], [1.264, 6.094, 23.552], [8.12, 9.608, 19.697], [1.265, 2.601, 23.545], [-0.124, 8.391, 17.638], [6.212, 1.8, 16.41], [6.991, 2.657, 18.182], [2.7, 6.099, 22.021], [7.95, 9.6, 22.03], [4.067, 2.6, 23.49], [9.54, 4.388, 19.339], [6.509, 2.599, 23.55], [4.709, 10.481, 17.4], [4.856, 5.712, 14.418], [7.952, 2.599, 22.028], [9.446, 7.817, 19.498], [2.699, 2.601, 22.016], [5.923, 8.316, 18.625], [8.184, 2.664, 19.907], [9.362, 7.846, 21.548], [2.806, 6.078, 19.783], [1.572, 5.958, 17.947], [6.777, 10.021, 18.087], [4.109, 7.848, 21.538], [7.812, 0.283, 10.788], [8.731, 1.078, 15.077], [2.614, 4.35, 14.63], [8.226, 1.078, 17.859], [0.224, 4.446, 17.684], [7.993, 7.114, 10.632], [0.144, 0.634, 17.622], [2.109, 1.359, 14.768], [7.814, 6.984, 13.529], [8.063, 4.373, 17.934], [10.095, 3.318, 12.479], [5.977, 4.882, 12.71], [3.36, 8.551, 16.194], [9.721, 7.766, 15.264]]}, "run_times": ["melt and quench of 2 cells with the learned potential PET-MAD, 64 runs (158 atoms): 1,966 to 4,964 s each on 4 vCPUs (AMD EPYC, Intel Xeon).", "r²SCAN relaxation, 126 runs (158 atoms): 101 to 1,729 s each on 16 vCPUs (AMD EPYC, Intel Xeon).", "HSE06 single point, 4 runs (158 atoms): 410 to 620 s each on 16 vCPUs (AMD EPYC)."]}